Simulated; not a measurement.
{"formula": "NbVPt4", "space_group": "Pmmm", "property": "Bader charges", "method": {"name": "r²SCAN, with Bader's analysis of the density", "program": "our DFT code", "known_error": "In our tests on over 100 crystals, our DFT code's and VASP's mean charges of an element differed by 0.01 e in the median, and by about 0.3 e at most, in perchlorates, where our DFT code's match a calculation with all the electrons."}, "notes": ["A Bader charge is not an oxidation state: in a salt it's usually smaller, and in an alloy it also counts how the atoms share the space.", "Our own script averages the atoms' charges, and gives any maximum of the density on a bond between two like atoms of a non-metal or metalloid to those atoms.", "Electrons between the atoms, as in an electride, count as an atom's unless the density has a maximum there.", "The values leave out spin–orbit coupling.", "The remaining notes are on the crystal's structure and ground state.", "r²SCAN can give a metal moments that are too large, or that the real one lacks, and can choose the wrong order."], "structure": {"cell": {"a": 2.77, "b": 3.912, "c": 8.43}, "sites": [["Nb", "1a", 0, 0, 0], ["V", "1h", 0.5, 0.5, 0.5], ["Pt", "2q", 0, 0, 0.3402], ["Pt", "2t", 0.5, 0.5, 0.1682]], "relaxed_in": "r²SCAN", "starting_structure": "a calculated one from the Open Quantum Materials Database"}, "values": {"mean_charges_e": {"Nb": 1.45, "V": 1.3, "Pt": -0.69}, "mean_basin_volumes_Å3": {"Nb": 12.1, "V": 9.7, "Pt": 17.4}}, "ground_state": {"method": "r²SCAN", "program": "our DFT code", "energy_above_hull_meV_per_atom": 27, "magnetic_order": "antiferromagnetic"}, "run_times": {"this_property": ["Our DFT code, r²SCAN single point with Bader charges (12 atoms, 648 k-points, spin-polarised): 42 s on 16 vCPUs (AMD EPYC)."]}}